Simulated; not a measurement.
{"formula": "Ce3AgS6", "space_group": "Cmc2_1", "property": "relaxed structure and formation energy", "method": {"name": "r²SCAN", "program": "dft", "known_error": "On compounds other than oxides and halides in our tests, it missed measured formation enthalpies by 0.06 eV per atom and volumes by 1.6% on average. Its competing phases and elements may have used any of our builds. Put on one zero, their energies agreed within 0.13 meV per atom in nine of ten, but about one magnetic run in fifty ended in another state."}, "notes": ["A learned potential took the relaxation's first steps, and DFT finished it. No distortion of lower symmetry was looked for, except any that an order of spins or orbitals brings, so the crystal may be unstable against one.", "The hull is built from a list of measured and predicted phases of these elements, in the same method. Most of those were relaxed by a learned potential and then loosely by DFT, which in a few left the potential's cell as it was.", "In our tests the cohesive energies of 22 transition metals missed by 0.4 eV per atom on average, and a compound carries its elements' errors in proportion.", "A label such as Ce1 counts that element's sites, in the structure's order.", "The formation energy is relative to fcc Ag, fcc Ce and orthorhombic S₈.", "Our list of phases has no other structure of this formula, so none was compared.", "r²SCAN leaves the 4f electron of trivalent Ce at the Fermi level, which can make an insulator a metal. A partly filled 4f shell has several states in r²SCAN, and a calculation can end in one that is up to 0.1 eV per atom above the lowest.", "Beside the open 4f shell of trivalent Ce, Eu or Yb, the gap in r²SCAN usually opens at the 4f levels, and was 4 to 8 times too narrow in our tests on five oxides.", "r²SCAN can choose the wrong magnetic order, or give one to a crystal that really has none.", "The moment on Ce is the spin alone, without the orbital moment, which opposes the spin and is usually larger."], "caution": "Some of these results are doubtful; see the notes after them.", "structure": {"cell": {"a": 10.802, "b": 13.33, "c": 6.68}, "sites": [["Ag", "4a", 0, 0.1979, 0], ["Ce", "4a", 0, 0.3922, 0.3776], ["Ce", "8b", 0.1795, 0.1032, 0.4666], ["S", "4a", 0, 0.0267, 0.1772], ["S", "4a", 0, 0.2277, 0.631], ["S", "8b", 0.1596, 0.4716, 0.669], ["S", "8b", 0.1767, 0.273, 0.2084]], "relaxed_in": "r²SCAN", "before_relaxation": {"source": "a calculated one from the Alexandria database", "space_group": "Cmc2_1", "cell": {"a": 10.816, "b": 13.366, "c": 6.65}, "sites": [["Ag", "4a", 0, 0.1972, 0], ["Ce", "4a", 0, 0.3923, 0.3712], ["Ce", "8b", 0.1804, 0.1036, 0.4584], ["S", "4a", 0, 0.0262, 0.1776], ["S", "4a", 0, 0.2245, 0.6249], ["S", "8b", 0.1611, 0.4726, 0.6632], ["S", "8b", 0.1795, 0.2723, 0.2024]]}}, "values": {"formation_energy_eV_per_atom": -1.857, "energy_above_hull_meV_per_atom": 17, "cohesive_energy_eV_per_atom": 5.11, "band_gap_eV": 0.17, "gap_is_direct": true, "least_direct_gap_eV": 0.17, "density_g_per_cm3": 4.98, "volume_Å3_per_atom": 24.04, "magnetic_order": "antiferromagnetic", "kind_of_order_is_decided_in_this_method": false, "net_moment_μB_per_formula_unit": 0.0, "dimensions_of_bonding": 3, "is_polar": true, "nearest_neighbours_Å": {"Ag–S": 2.5, "Ce–S": 2.73}, "neighbours": {"Ag": "4 S (1 at 2.50 and 3 at 2.57 Å) [AgS₄, with angles of 96, 118 and 127°]", "Ce1": "7 S at 2.73 to 2.87 Å", "Ce2": "7 S at 2.78 to 2.96 Å", "S1": "1 Ag at 2.57 Å and 4 Ce (2 at 2.92 and 2 at 2.96 Å)", "S2 and S4": "1 Ag at 2.50 to 2.57 Å and 3 Ce at 2.73 to 2.85 Å", "S3": "4 Ce (2 at 2.81, 1 at 2.82 and 1 at 2.87 Å)"}, "shortest_distances_of_other_pairs_Å": {"Ag–Ce": 3.62, "Ce–Ce": 3.88}, "lowest_mixture_of_other_formulas": [{"formula": "Ce3S5", "space_group": "Pnma", "share_of_atoms": 0.7, "formation_energy_eV_per_atom": -2.314, "structure_is_by_analogy": true}, {"formula": "Ag2S", "space_group": "Cmcm", "share_of_atoms": 0.15, "formation_energy_eV_per_atom": -0.125, "structure_is_from": "the Materials Project"}, {"formula": "CeS3", "space_group": "P2_1/m", "share_of_atoms": 0.15, "formation_energy_eV_per_atom": -1.567, "structure_is_by_analogy": true}], "energy_above_that_mixture_meV_per_atom": 17}, "notes_on_the_results": {"notes": ["The lowest orders that were compared lie within 1 meV per magnetic atom of each other, so in this method the crystal would order only below about 10 K, if at all, unless other pairs of spins couple more strongly.", "Through its 4 S, Ag shares edges with 3 Ce, and corners with 7 Ce. Through its 7 S, Ce1 shares edges with 1 Ag and 8 Ce, and corners with 1 Ag and 2 Ce. Through its 7 S, Ce2 shares a face with 1 Ce, edges with 1 Ag and 5 Ce, and corners with 3 Ag and 5 Ce.", "The relaxed crystal is itself among the listed phases, one from Alexandria.", "The magnetic order is undecided, since the lowest states are too close to rank with confidence.", "The band gap is direct, at the zone-boundary point k = (0.5, 0.5, 0.5). The valence bands are as high at the zone-boundary point k = (0, 1, 0), to within 0.01 eV. Here k is in the reciprocal axes of the conventional cell."]}, "run_times": {"relaxation_and_ground_state": ["The learned potential PET-MAD, first guess at the structure, which DFT may not use (20 atoms): 14 s on 4 vCPUs (AMD EPYC).", "r²SCAN single point, 2 runs (20 atoms): 45 s (48 k-points, light settings) and 89 s (24 k-points, spin-polarised) on 4 vCPUs (Intel Xeon).", "r²SCAN single point, 21 runs (spin-polarised): from 11 s (20 atoms, 64 k-points, light settings) to 2.2 min (40 atoms, 32 k-points, light settings) on 16 vCPUs, summing to 20 min.", "r²SCAN relaxation (20 atoms, 48 k-points, spin-polarised, 7 steps): 47 s on 16 vCPUs (Intel Xeon).", "r²SCAN single point with band energies, 2 runs (20 atoms, 90 k-points, spin-polarised): 2.1 min (bands at 81 k-points) and 3.3 min (bands at 100 k-points) on 16 vCPUs (Intel Xeon).", "Together these used 7.2 vCPU-hours."]}}